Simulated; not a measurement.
{"material": "amorphous SiO₂/largely crystalline HfO₂ with an oxide layer of 50% Ga and 50% Zr", "family": "dipole layers between amorphous silica and largely crystalline hafnia", "design": {"dopant": "Zr", "codopant": "Ga", "share": 50}, "added_cations_1e14_per_cm2": {"Ga": 3.63, "Zr": 3.63}, "method": "Learned potentials made this structure. NEP89 quenched the two films, and PET-MAD relaxed them, and then, with every mass set to 25 u, melted the middle of the stack at 5000 K, held it at 3200 K for 4.5 ps, cooled it to 1400 K in 9 ps and then to 100 K, and relaxed it. r²SCAN at 500 eV (PAW, Γ point, dipole correction) then relaxed it for up to 12 steps, towards 0.12 eV/Å. Atoms tagged 0 stayed where the potentials put them, and those tagged 2 moved as one body. The undoped stacks' and crystalline oxides' values were calculated beforehand in the DFT code, with the same PAW files. A threshold shift is the vacuum step of a blank, which is the same stack with a layer of HfO₂, less this stack's.", "check_against_measurements": "This method missed its check: for six elements, differences between mean shifts were 0.32 V off, where 0.25 was allowed and predicting no change gives 0.44. That supports a large change's direction, and not its size. The other quantities are unchecked. No measured shift was compared for Ga. No measured shift was compared for Zr.", "limits": "There is no silicon channel, gate metal or fixed charge, and the layer was put at the interface by hand. The potentials have no explicit long-range electrostatics. PET-MAD's energies favour large dipoles more than r²SCAN's do, so it probably exaggerates differences between layers. The slab's free faces can set its gap. The melt's height is fixed by an assumed volume for each oxide, which the added thickness mostly repeats.", "note": "This is one small glass. Its step scatters from glass to glass by 0.6 to 1.2 V, depending on the layer, so only the mean of many is a prediction. A state's shares are as the DFT code divides it among the atoms, and another division would give other shares.", "zero_of_the_shifts": "The blank only adds HfO₂ to HfO₂, which should shift nothing, yet its vacuum step lies 0.26 ± 0.05 V from that of the stack with no layer, for an unknown cause. So the zero of these shifts is unsure by about that much, and those from the blank were mostly more negative than the measured ones.", "threshold_shift_of_all_cells_V": {"mean": 0.006, "standard_error": 0.062, "cells": 125, "mean_from_the_stack_with_no_layer": 0.278}, "r2SCAN": {"vacuum_step_hafnia_less_silica_eV": -1.34, "slab_gap_eV": 4.181, "highest_filled_state_shares": {"Si": 0.01, "O": 0.94, "Hf": 0.03, "Zr": 0.01, "Ga": 0.01}, "lowest_empty_state_shares": {"Si": 0.0, "O": 0.51, "Hf": 0.26, "Zr": 0.03, "Ga": 0.2}, "threshold_shift_V": -0.064, "largest_force_left_eV_per_angstrom": 0.078, "dopants": {"Ga": {"effective_coordination_number": 4.12, "oxygen_bond_angstrom": 1.889, "share_of_its_oxygens_on_Si": 0.0, "share_of_its_oxygens_on_Hf": 0.8}, "Zr": {"effective_coordination_number": 5.02, "oxygen_bond_angstrom": 2.059, "share_of_its_oxygens_on_Si": 0.25, "share_of_its_oxygens_on_Hf": 0.7}}, "Si_O_Si_bridges": 44, "oxygens_on_one_Si": 8, "O_O_bonds": 0}, "structure_from_the_learned_potentials": {"cell_angstrom": [10.5, 10.5, 29.0], "elements": "Si O Si O O Si Si O Si O O O O Si O Si O O O O Si O Si O O Si Si Si O O O O Si O O Si O O O Si O O O Si O Si O O O O O O O Si Si O O O O O O O Si Si Si O Si O O Si O O O Hf O O O Hf Hf O Hf O O O O O O O O O O Hf O O O Hf O O O Hf O O O O O Hf O O O Hf O Hf O Hf Hf O Hf O O O O O Hf Hf O Hf Hf O O O Hf O Hf Hf O O Hf O O O Hf O Hf Hf O O O O O Zr Ga Ga Zr O O Zr O O O Ga Zr O O O Ga O", "tags": "0000110001101111111110100001111010101101010011010100110011100000000011001221112122121221222111111121221122212212212212111222111122122112212221111111111111111111111111", "positions_angstrom": [[4.75, 7.036, 8.758], [2.42, 5.132, 6.012], [0.911, 1.338, 6.277], [9.968, 1.146, 5.508], [8.579, 1.352, 12.207], [7.234, 5.592, 9.519], [4.015, 5.354, 6.39], [6.361, 6.863, 8.968], [9.177, 10.267, 5.941], [10.257, 7.955, 10.036], [3.778, 9.506, 11.444], [8.077, 5.046, 8.111], [6.947, 7.947, 16.136], [3.56, 0.567, 10.812], [6.086, 4.673, 10.263], [0.214, 8.093, 11.611], [3.5, 4.879, 10.296], [1.812, 7.637, 11.731], [4.47, 0.803, 9.499], [2.119, 8.824, 9.433], [2.054, 4.74, 9.546], [4.184, 5.686, 7.999], [2.905, 8.309, 10.743], [8.884, 2.545, 8.223], [4.571, 6.675, 5.602], [6.017, 2.934, 6.365], [1.333, 4.062, 6.606], [7.157, 0.98, 11.579], [6.995, 2.638, 17.977], [5.074, 6.509, 12.065], [2.008, 0.625, 10.44], [9.097, 10.41, 7.581], [0.821, 3.4, 12.188], [2.568, 8.235, 5.621], [1.672, 3.622, 13.548], [8.727, 3.839, 7.25], [9.785, 7.137, 12.521], [6.962, 1.242, 9.961], [7.56, 3.459, 6.161], [8.323, 6.382, 12.451], [10.188, 4.301, 6.613], [9.817, 3.979, 12.346], [1.618, 2.688, 5.771], [0.97, 7.788, 8.974], [1.48, 6.236, 9.166], [0.525, 0.576, 11.147], [4.386, 8.223, 7.698], [7.975, 5.164, 13.52], [6.209, 0.022, 7.617], [9.9, 0.72, 9.988], [0.701, 8.116, 7.439], [10.209, 9.089, 5.421], [1.246, 3.959, 10.718], [4.837, 2.537, 12.896], [6.171, 10.5, 5.987], [0.667, 1.459, 7.877], [8.102, 6.085, 10.843], [6.56, 10.014, 11.892], [4.039, 7.382, 10.117], [5.818, 1.536, 5.526], [7.659, 10.104, 5.411], [1.819, 3.884, 8.128], [4.148, 8.184, 6.075], [5.887, 1.155, 8.727], [1.2, 8.951, 6.135], [4.926, 4.071, 5.973], [9.696, 1.158, 8.467], [5.078, 9.391, 5.486], [4.612, 4.045, 12.453], [4.811, 5.11, 11.263], [1.77, 10.483, 6.147], [5.759, 2.565, 7.936], [6.905, 5.779, 17.734], [4.346, 2.458, 23.164], [0.346, 9.461, 21.576], [4.183, 0.808, 19.473], [1.832, 6.782, 15.408], [5.268, 9.61, 19.419], [7.012, 7.708, 22.062], [7.294, 3.901, 15.639], [4.349, 5.956, 23.163], [3.203, 0.708, 23.586], [6.743, 0.801, 19.882], [5.645, 7.706, 23.534], [9.811, 2.326, 14.693], [0.348, 5.96, 21.576], [5.596, 9.46, 21.578], [6.665, 4.263, 20.003], [0.393, 4.208, 23.531], [8.122, 2.458, 21.773], [8.124, 5.958, 21.771], [2.75, 4.223, 18.219], [6.835, 7.548, 19.812], [9.103, 6.332, 16.688], [4.232, 4.277, 19.56], [5.555, 5.942, 19.352], [9.459, 2.192, 17.703], [1.454, 0.645, 19.755], [8.452, 4.208, 23.584], [0.111, 5.918, 19.596], [5.594, 2.459, 21.577], [3.204, 7.709, 23.585], [1.484, 7.649, 19.987], [4.377, 2.599, 17.605], [0.343, 2.457, 21.573], [9.598, 2.457, 23.161], [3.202, 4.208, 23.589], [2.14, 1.124, 15.999], [5.644, 4.207, 23.533], [9.601, 9.457, 23.164], [4.282, 7.831, 19.506], [9.597, 5.957, 23.161], [0.396, 0.709, 23.533], [8.553, 2.987, 13.435], [1.761, 4.208, 22.06], [2.874, 9.459, 21.774], [2.764, 0.579, 17.825], [5.597, 5.957, 21.576], [3.83, 6.139, 17.712], [1.34, 5.994, 18.003], [1.461, 4.204, 19.939], [8.455, 0.71, 23.588], [4.348, 9.458, 23.163], [7.011, 0.708, 22.063], [7.329, 7.43, 13.292], [0.192, 9.41, 19.375], [7.963, 7.753, 18.002], [6.793, 9.47, 18.114], [2.872, 2.459, 21.775], [2.875, 5.957, 21.774], [5.505, 2.585, 19.46], [5.644, 0.71, 23.535], [1.761, 0.707, 22.059], [6.962, 6.1, 15.278], [1.682, 2.496, 18.06], [8.123, 9.458, 21.78], [1.763, 7.708, 22.06], [2.668, 4.195, 16.161], [8.454, 7.705, 23.588], [0.395, 7.709, 23.532], [7.01, 4.208, 22.06], [9.295, 9.485, 17.816], [8.606, 4.061, 17.34], [0.181, 2.36, 19.41], [1.809, 9.22, 18.037], [4.372, 9.805, 17.368], [0.234, 9.681, 11.943], [6.65, 0.693, 16.163], [0.678, 1.783, 12.165], [1.217, 2.794, 15.378], [5.782, 9.487, 16.13], [3.38, 5.889, 15.778], [5.794, 2.466, 16.16], [9.467, 0.663, 19.739], [4.731, 2.397, 14.48], [8.093, 0.676, 18.232], [3.915, 1.527, 12.041], [6.399, 2.191, 12.496], [9.462, 4.327, 19.169], [2.716, 7.58, 18.503], [5.643, 8.43, 12.721], [5.084, 5.87, 15.131], [10.423, 4.235, 16.319], [5.148, 9.063, 14.426], [0.438, 6.033, 16.271], [9.503, 7.551, 19.382]]}, "structure_after_r2SCAN": {"cell_angstrom": [10.5, 10.5, 29.0], "elements": "Si O Si O O Si Si O Si O O O O Si O Si O O O O Si O Si O O Si Si Si O O O O Si O O Si O O O Si O O O Si O Si O O O O O O O Si Si O O O O O O O Si Si Si O Si O O Si O O O Hf O O O Hf Hf O Hf O O O O O O O O O O Hf O O O Hf O O O Hf O O O O O Hf O O O Hf O Hf O Hf Hf O Hf O O O O O Hf Hf O Hf Hf O O O Hf O Hf Hf O O Hf O O O Hf O Hf Hf O O O O O Zr Ga Ga Zr O O Zr O O O Ga Zr O O O Ga O", "tags": "0000110001101111111110100001111010101101010011010100110011100000000011001221112122121221222111111121221122212212212212111222111122122112212221111111111111111111111111", "positions_angstrom": [[4.75, 7.036, 8.758], [2.42, 5.132, 6.012], [0.911, 1.338, 6.277], [9.968, 1.146, 5.508], [8.556, 1.278, 12.183], [7.238, 5.578, 9.476], [4.015, 5.354, 6.39], [6.361, 6.863, 8.968], [9.177, 10.267, 5.941], [10.271, 7.969, 10.037], [3.757, 9.533, 11.388], [8.077, 5.046, 8.111], [6.943, 7.882, 15.844], [3.502, 0.556, 10.711], [6.111, 4.62, 10.194], [0.238, 8.09, 11.611], [3.506, 4.847, 10.269], [1.833, 7.641, 11.712], [4.456, 0.778, 9.437], [2.138, 8.811, 9.394], [2.057, 4.745, 9.522], [4.184, 5.686, 7.999], [2.904, 8.319, 10.714], [8.884, 2.545, 8.223], [4.571, 6.675, 5.602], [6.017, 2.934, 6.365], [1.333, 4.062, 6.606], [7.156, 0.914, 11.518], [6.99, 2.532, 17.642], [5.137, 6.424, 11.973], [1.951, 0.583, 10.345], [9.097, 10.41, 7.581], [0.767, 3.396, 12.095], [2.568, 8.235, 5.621], [1.634, 3.669, 13.422], [8.727, 3.839, 7.25], [9.831, 7.093, 12.487], [6.974, 1.261, 9.924], [7.56, 3.459, 6.161], [8.362, 6.369, 12.345], [10.188, 4.301, 6.613], [9.744, 3.91, 12.224], [1.618, 2.688, 5.771], [0.97, 7.788, 8.974], [1.502, 6.246, 9.151], [0.503, 0.553, 11.117], [4.386, 8.223, 7.698], [8.004, 5.156, 13.391], [6.209, 0.022, 7.617], [9.862, 0.69, 9.979], [0.701, 8.116, 7.439], [10.209, 9.089, 5.421], [1.204, 3.975, 10.648], [4.782, 2.467, 12.782], [6.171, 10.5, 5.987], [0.667, 1.459, 7.877], [8.148, 6.075, 10.752], [6.578, 9.931, 11.712], [4.065, 7.404, 10.127], [5.818, 1.536, 5.526], [7.659, 10.104, 5.411], [1.819, 3.884, 8.128], [4.148, 8.184, 6.075], [5.887, 1.155, 8.727], [1.2, 8.951, 6.135], [4.926, 4.071, 5.973], [9.696, 1.158, 8.467], [5.078, 9.391, 5.486], [4.673, 3.999, 12.403], [4.842, 5.038, 11.196], [1.77, 10.483, 6.147], [5.759, 2.565, 7.936], [6.904, 5.623, 17.302], [4.386, 2.367, 22.779], [0.386, 9.37, 21.191], [4.206, 0.722, 19.209], [1.828, 6.688, 15.021], [5.29, 9.549, 19.074], [7.052, 7.616, 21.677], [7.332, 3.679, 15.27], [4.388, 5.865, 22.778], [3.243, 0.617, 23.201], [6.78, 0.715, 19.523], [5.685, 7.615, 23.149], [9.837, 2.203, 14.522], [0.388, 5.869, 21.191], [5.636, 9.369, 21.193], [6.704, 4.179, 19.615], [0.433, 4.116, 23.146], [8.162, 2.366, 21.388], [8.164, 5.867, 21.386], [2.769, 4.168, 17.866], [6.9, 7.402, 19.421], [9.111, 6.273, 16.373], [4.268, 4.188, 19.182], [5.586, 5.843, 18.971], [9.456, 2.12, 17.368], [1.494, 0.595, 19.346], [8.492, 4.117, 23.199], [0.141, 5.842, 19.22], [5.633, 2.368, 21.192], [3.244, 7.618, 23.2], [1.54, 7.55, 19.606], [4.356, 2.413, 17.289], [0.383, 2.366, 21.188], [9.638, 2.366, 22.776], [3.242, 4.117, 23.204], [2.148, 0.97, 15.674], [5.684, 4.116, 23.148], [9.64, 9.366, 22.779], [4.335, 7.757, 19.139], [9.637, 5.866, 22.776], [0.436, 0.618, 23.148], [8.52, 2.929, 13.377], [1.801, 4.117, 21.675], [2.914, 9.368, 21.389], [2.809, 0.541, 17.48], [5.636, 5.866, 21.191], [3.849, 6.061, 17.363], [1.358, 5.917, 17.62], [1.492, 4.125, 19.56], [8.494, 0.619, 23.203], [4.388, 9.367, 22.778], [7.051, 0.617, 21.678], [7.356, 7.434, 13.119], [0.245, 9.328, 18.992], [8.029, 7.702, 17.662], [6.84, 9.391, 17.8], [2.911, 2.368, 21.39], [2.915, 5.866, 21.389], [5.512, 2.484, 19.11], [5.684, 0.618, 23.15], [1.8, 0.616, 21.674], [6.943, 6.027, 15.051], [1.645, 2.465, 17.626], [8.163, 9.367, 21.395], [1.803, 7.617, 21.675], [2.705, 4.111, 15.841], [8.494, 7.614, 23.203], [0.435, 7.618, 23.147], [7.05, 4.117, 21.675], [9.334, 9.394, 17.453], [8.6, 3.985, 17.025], [0.192, 2.292, 19.033], [1.868, 9.142, 17.681], [4.43, 9.786, 17.057], [0.236, 9.673, 11.946], [6.718, 0.574, 15.807], [0.694, 1.773, 12.102], [1.22, 2.674, 15.176], [5.81, 9.406, 15.822], [3.363, 5.79, 15.391], [5.818, 2.316, 15.86], [9.514, 0.567, 19.372], [4.564, 2.255, 14.338], [8.126, 0.584, 17.887], [3.802, 1.579, 11.887], [6.335, 2.055, 12.444], [9.488, 4.247, 18.829], [2.768, 7.511, 18.131], [5.648, 8.355, 12.516], [5.081, 5.78, 14.832], [10.401, 4.178, 16.02], [5.065, 8.989, 14.188], [0.439, 5.949, 15.896], [9.561, 7.491, 19.04]]}, "run_times": ["melt and quench of 2 cells with the learned potential PET-MAD, 64 runs (166 atoms): 2,154 to 4,766 s each on 4 vCPUs (AMD EPYC, Intel Xeon).", "r²SCAN relaxation, 128 runs (166 atoms): 99 to 749 s each on 16 vCPUs (AMD EPYC, Intel Xeon).", "HSE06 single point, 4 runs (166 atoms): 464 to 892 s each on 16 vCPUs (AMD EPYC, Intel Xeon)."]}